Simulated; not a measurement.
{"formula": "Eu2NiRhIn4", "space_group": "Amm2", "property": "magnetic ground state among collinear orders", "method": {"name": "r²SCAN", "program": "dft", "known_error": "On compounds whose moments are Eu's in our tests, it told rightly whether a magnet has a net moment or is an antiferromagnet in 40 of 65, gave a net moment to 25 of the 51 antiferromagnets, and gave moments to all 6 that have no magnetic order. Its competing phases and elements may have used any of our builds. Put on one zero, their energies agreed within 0.13 meV per atom in nine of ten, but about one magnetic run in fifty ended in another state."}, "notes": ["The moments are spins alone, and a site's is that within a sphere whose radius is about 0.4 of its atom's shortest bond.", "A label such as Eu1 counts that element's sites, in the structure's order.", "The polarisation is averaged over about 0.1 eV.", "Eu's filled 4f levels lie too high, and can add states of one spin at the Fermi level, so the polarisation may be far too large.", "r²SCAN puts Eu's filled 4f levels too high, which narrows the gap of a compound of divalent Eu or closes it, and its volume can be 5% too small.", "r²SCAN can choose the wrong magnetic order in a metal."], "caution": "Some of these results are doubtful; see the notes after them.", "structure": {"cell": {"a": 7.792, "b": 4.408, "c": 10.466}, "sites": [["Eu", "2a", 0, 0, 0], ["Eu", "2b", 0.5, 0, 0.1207], ["Ni", "2a", 0, 0, 0.2774], ["Rh", "2b", 0.5, 0, 0.8445], ["In", "4c", 0.192, 0, 0.7112], ["In", "4c", 0.2978, 0, 0.4068]], "relaxed_in": "r²SCAN", "starting_structure": "a calculated one from the Open Quantum Materials Database"}, "values": {"magnetic_order": "ferromagnetic", "kind_of_order_is_decided_in_this_method": true, "net_moment_μB_per_formula_unit": 14.07, "magnetisation_T": 0.91, "site_moments_μB": {"Eu1": 6.77, "Eu2": 6.74, "Ni": -0.09, "Rh": -0.09}, "spin_polarisation_at_fermi_level_percent": 46, "list_of_orders": [{"order": "parallel spins", "energy_meV_per_magnetic_atom": 0}, {"order": "spins opposed in half of the Eu1–Eu2 pairs at 4.11 Å, none of the Eu1–Eu1 pairs at 4.41 Å and none of the Eu2–Eu2 pairs at 4.41 Å", "energy_meV_per_magnetic_atom": 9.6}, {"order": "spins opposed in half of the Eu1–Eu2 pairs at 4.11 Å, none of the Eu1–Eu1 pairs at 4.41 Å and all of the Eu2–Eu2 pairs at 4.41 Å", "energy_meV_per_magnetic_atom": 9.7}, {"order": "spins opposed in all of the Eu1–Eu2 pairs at 4.11 Å, all of the Eu1–Eu1 pairs at 4.41 Å and all of the Eu2–Eu2 pairs at 4.41 Å", "energy_meV_per_magnetic_atom": 12.4}]}, "ground_state": {"method": "r²SCAN", "program": "dft", "energy_above_hull_meV_per_atom": 13}, "notes_on_the_results": {"notes": ["By their coarse meshes of k-points, the list's energies can be several meV off.", "This is the lowest state found from 12 collinear starts. The list's distances and energies, per Eu, are from rougher runs with fewer k-points, on the structure relaxed from parallel spins. With the two compared states relaxed and with the full k-points, the best other state lies 7.8 meV per Eu higher. The list leaves out further states, from +10.2 up."]}}